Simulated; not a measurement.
{"material": "monolayer h-BN on Ni(110)", "family": "monolayer boron nitride on conductors", "design": {"channel": "h-BN", "contact": "Ni", "face": "(110)"}, "method": "r²SCAN+rVV10 with PAW at 420 eV and 0.1 eV of Gaussian smearing relaxes one sheet on a slab at least 6.5 Å thick, from a structure that the learned potential PET-MAD has chosen and relaxed. A metal's values are the mean of two thicknesses. The free sheet's band edges are HSE06's, with spin–orbit shifts from r²SCAN in VASP.", "check_against_measurements": {"summary": "Against published spectra on nine clean conductors (graphite, and faces of Cu, Ni, Pt, Ir, Rh and Ru, such as those of Fernandez et al.), the hole barriers were all too low, by 0.49 eV on average. The change from one contact to another was 0.40 eV off (root mean square), against 0.93 for predicting no change, or 0.39 against 0.52 without Ni. Rh counts at the upper of its two bands, and Ru at an upper band that was read by eye from a figure of Brugger et al. (2008). With the value that they state, the change is 1.14 eV off, against 1.44. A tenth measured contact gave no result. The other properties, the metallic compounds and the layered conductors but graphite weren't compared. These figures are from single relaxations, with no second start close to the contact.", "properties": {"hole barrier": {"bar": "missed, with an error in a change of 1.14 eV if Ru counts at its source's own value, against a bar of 0.40 and 1.44 for predicting no change, though the least resolved change rests on the 0.40 eV that its upper band gives", "least_change_taken_as_resolved": "0.4 eV"}}}, "known_limit": "A grown sheet's large moiré, with its tightly and loosely bound regions, isn't represented. Free h-BN's calculated conduction edge lies at Γ and near the vacuum level, so it is probably a diffuse state outside the sheet, which a contact would move. It was shifted rigidly all the same. The barrier to the sheet's own band at K is about 0.5 eV higher. The relaxation finds one minimum, from a learned potential's choice, though the sheet may have both a close one and a distant one.", "no_result": "The electrons did not reach self-consistency.", "run_times": ["starting structure from the learned potential PET-MAD, 2 runs (71 to 78 atoms): 78 to 101 s each on 16 vCPUs (AMD EPYC).", "r²SCAN+rVV10 relaxation in our DFT code (71 atoms): 7,640 s on 60 vCPUs (AMD EPYC).", "r²SCAN+rVV10 relaxation in our DFT code, with no result: 1,598 s on 60 vCPUs (AMD EPYC)."]}